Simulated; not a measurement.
{"formula": "Cu2P2O7", "space_group": "C2/m", "property": "effective masses", "method": {"name": "r²SCAN without spin–orbit coupling or phonons, as the bare bands' conductivity masses, averaged over each edge's carriers at 300 K", "program": "The DFT code and BoltzTraP2 26.3.1"}, "notes": ["A carrier's mass is the harmonic mean over directions.", "The distance to the next band is the least at one k-point, among the states within 0.1 eV of the edge.", "The moments are held in their order, which a real crystal may have lost at 300 K. Another order, even of nearly the same energy, can halve or double a heavy mass.", "The remaining notes are on the crystal's structure and ground state.", "r²SCAN can choose the wrong magnetic order, or give one to a crystal that really has none."], "caution": "Some of these results are doubtful; see the notes after them.", "structure": {"cell": {"a": 6.945, "b": 8.122, "c": 4.576, "beta": 110.07}, "sites": [["Cu", "4g", 0, 0.3118, 0], ["P", "4i", 0.199, 0, 0.4086], ["O", "2c", 0, 0, 0.5], ["O", "4i", 0.3786, 0, 0.7223], ["O", "8j", 0.2019, 0.155, 0.2274]], "relaxed_in": "r²SCAN", "starting_structure": "a calculated one from the Materials Project"}, "values": {"electron_mass_mₑ": 7.9, "electron_masses_by_direction_mₑ": {"along b": 4.1, "at 19° from the normal to the bc plane": 9.5, "at 19° from c": 32}, "electron_density_of_states_mass_mₑ": 13, "effective_density_of_conduction_states_at_300_K_per_cm3": 1.1e+21, "distance_to_the_next_conduction_band_of_its_spin_eV": 0.0, "hole_mass_mₑ": 6.5, "hole_masses_by_direction_mₑ": {"at 4° from a": 2.7, "at 4° from the normal to the ab plane": 19, "along b": 25}, "hole_density_of_states_mass_mₑ": 11, "effective_density_of_valence_states_at_300_K_per_cm3": 9.3e+20, "distance_to_the_next_valence_band_of_its_spin_eV": 0.16}, "ground_state": {"method": "r²SCAN", "program": "dft", "energy_above_hull_meV_per_atom": 0, "magnetic_order": "antiferromagnetic"}, "notes_on_the_results": {"notes": ["The gap of these bands, 1.58 eV, is well under HSE06's, 4.24, but HSE06 can overstate the gaps of such compounds, so either may be the nearer.", "The magnetic cell is twice as large as the crystal's primitive cell. That folds the bands, so the next band can be the same one, brought from another wavevector.", "The remaining notes are on the crystal's structure and ground state.", "Without a U, the gap in r²SCAN of a compound with moments on an open d shell can be several times too narrow."], "on_the_method": {"known_error": "We have no test on magnets or on bands as narrow as its electrons' and holes', whose masses depend strongly on the functional, and whose real carriers often hop as small polarons."}}, "run_times": {"this_property": ["r²SCAN single point with band energies, 6 runs (22 atoms, 162 k-points, spin-polarised): from 17 s (bands at 72 k-points) to 65 s (bands at 320 k-points) on 16 vCPUs, summing to 3.7 min.", "BoltzTraP2, band interpolation and Boltzmann transport (22 atoms, 12 bands, 441 irreducible k-points): 8 s on 4 vCPUs (Intel Xeon).", "Together these used 60 vCPU-minutes."]}}